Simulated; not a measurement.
{"formula": "Ag2In2GeSe6", "space_group": "Cc", "property": "relaxed structure and ground state", "method": {"name": "vdW-DF3-opt2", "program": "VASP 6.6.1", "in_general": "The crystal is relaxed with density functional theory in VASP, a plane-wave PAW code, using vdW-DF3-opt2, a nonlocal van der Waals functional, with spin. DFT starts from a learned potential's guess (PET-MAD or PET-OMat) where that lies near the starting structure, and from the starting structure too where the guess goes far. A few collinear magnetic orders are tried wherever a moment survives, and the relaxation keeps the starting symmetry unless such an order lowers it. All this is at 0 K, for perfectly ordered crystals, without zero-point energy, spin–orbit coupling or a Hubbard U. VASP gives the energies, forces and stresses, and our own optimiser moves the atoms and the cell, with the stress corrected for the finite cutoff."}, "structure": {"cell": {"a": 12.774, "b": 7.543, "c": 12.717, "beta": 110.01}, "sites": [["Ag", "4a", 0, 0.0898, 0], ["Ag", "4a", 0.2091, 0.2871, 0.676], ["In", "4a", 0.0265, 0.4017, 0.3155], ["In", "4a", 0.3407, 0.063, 0.0128], ["Ge", "4a", 0.2764, 0.2382, 0.2531], ["Se", "4a", 0.017, 0.2606, 0.5021], ["Se", "4a", 0.1928, 0.0056, 0.8095], ["Se", "4a", 0.1939, 0.2699, 0.0573], ["Se", "4a", 0.2365, 0.4873, 0.347], ["Se", "4a", 0.3947, 0.2389, 0.6249], ["Se", "4a", 0.4709, 0.245, 0.2943]], "relaxed_in": "vdW-DF3-opt2", "starting_structure": "a measured one from the Crystallography Open Database", "before_relaxation": {"space_group": "Cc", "cell": {"a": 12.692, "b": 7.492, "c": 12.644, "beta": 109.5}, "sites": [["Ag", "4a", 0, 0.089, 0], ["Ag", "4a", 0.2027, 0.2947, 0.6597], ["In", "4a", 0.0205, 0.408, 0.3071], ["In", "4a", 0.3399, 0.0632, 0.0055], ["Ge", "4a", 0.2725, 0.2355, 0.2483], ["Se", "4a", 0.0091, 0.2639, 0.4894], ["Se", "4a", 0.1941, 0.0089, 0.8058], ["Se", "4a", 0.1966, 0.2661, 0.0553], ["Se", "4a", 0.2254, 0.4864, 0.3328], ["Se", "4a", 0.3925, 0.23, 0.62], ["Se", "4a", 0.4647, 0.2465, 0.294]]}}, "values": {"volume_Å3_per_atom": 26.17, "density_g_per_cm3": 5.72, "formation_energy_eV_per_atom": -0.316, "band_gap_eV": 0.24, "least_direct_gap_eV": 0.24, "magnetic_order": "none"}, "measured": ["Measured at an unlisted temperature: a = 12.692 Å, b = 7.492 Å, c = 12.644 Å and β = 109.50° (Krykhovets et al., Journal of Alloys and Compounds, 1999; COD 1509808). The relaxed volume is 1.6% larger. In the measured cell, the relaxed fractional coordinates put every atom within 0.13 Å of its measured place."], "notes_on_the_results": {"notes": ["Relaxed Ag₂In₂GeSe₆: space group Cc, 22 atoms in the primitive cell, 26.17 Å³ per atom, 5.72 g/cm³", "Neighbours: Ag1 has 5 Se (4 at 2.65 to 2.81 and 1 at 3.31 Å) [distorted AgSe₅ trigonal bipyramid; 1 more Se at 3.93 Å]. Ag2 has 4 Se (3 at 2.69 and 1 at 2.77 Å) [AgSe₄, with angles of 90 to 123°]. In1 and In2 have 4 Se at 2.64 to 2.67 Å [InSe₄, with angles of 89 to 122°]. Ge has 4 Se (3 at 2.36 and 1 at 2.37 Å) [GeSe₄ tetrahedron, angles 105 to 120°]. Se1 and Se5 have 2 In at 2.64 to 2.66 Å and 2 Ag at 2.65 to 2.73 Å. Se2, Se3 and Se6 have 1 Ge at 2.36 Å, 1 In at 2.64 to 2.67 Å and 1 Ag at 2.70 to 2.81 Å. Se4 has 1 Ge at 2.37 Å, 1 In at 2.65 Å and 2 Ag at 2.69 and 3.31 Å. The shortest In–Ge distance is 3.67 Å, Ag–Ge 3.68 Å and In–In 3.96 Å.", "Formation energy: −0.316 eV per atom, from fcc Ag (space group Fm-3m), tetragonal In (space group I4/mmm), Ge (space group Fd-3m) and trigonal Se (space group P3_121).", "Magnetism: no moments survive from a start with parallel spins.", "Band gap (vdW-DF3-opt2): 0.24 eV, direct, at Γ."]}, "run_times": {"this_calculation": ["The learned potential PET-MAD, first guess at the structure, which DFT may not use (22 atoms): 12 s on 4 vCPUs (Intel Xeon).", "VASP, vdW-DF3-opt2 single point, 2 runs (22 atoms): 4.4 min (15 k-points, spin-polarised, light settings) and 4.4 min (32 k-points) on 32 vCPUs (Intel Xeon).", "The learned potential PET-OMat, finite-difference Hessian to precondition DFT's relaxation (22 atoms): 13 s on 4 vCPUs (AMD EPYC).", "VASP, vdW-DF3-opt2 relaxation (22 atoms, 18 k-points, 4 steps): 9.9 min on 32 vCPUs (Intel Xeon).", "VASP, vdW-DF3-opt2 single point with band energies (22 atoms, 32 k-points, bands at 95 k-points): 21 min on 32 vCPUs (Intel Xeon).", "Together these used 21 vCPU-hours."]}}